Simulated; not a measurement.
{"formula": "CuAlTeSe", "space_group": "Cc", "property": "point defect", "of": {"defect": "Al on Cu's site"}, "method": {"name": "r²SCAN supercell at one k-point, searched from several starting structures in PBEsol, corrected for its size, and set against HSE06's band edges", "program": "VASP 6.6.1, with our DFT code for the band edges and the permittivity, and pydefect 0.10.1 for the correction"}, "notes": ["Charges from +2 to −4 were calculated, in a supercell of 48 atoms whose images lie 10.8 Å apart. There, at one mean-value k-point, away from Γ, VASP relaxed 29 defect structures with PBEsol, and then, with r²SCAN, the best at each charge that the defect held. A relaxation stops, often at its first step in the second functional, once it is predicted to gain under 4 meV more in the first or 8 meV in the second, and that gain is counted. One that runs out of steps may have up to 50 meV left. The size correction (after Kumagai and Oba) uses a static permittivity of 9.6 to 9.9 by axis.", "The remaining notes are on the crystal's structure and ground state.", "r²SCAN puts Cu's and Ag's filled d levels too high, so such a compound's gap is typically 0.6 to 1.1 eV too narrow, and can close."], "caution": "Some of these results are doubtful; see the notes after them.", "structure": {"cell": {"a": 8.228, "b": 8.225, "c": 7.037, "beta": 124.99}, "sites": [["Cu", "4a", 0, 0.1375, 0], ["Al", "4a", 0.0245, 0.3869, 0.499], ["Te", "4a", 0.1355, 0.1218, 0.7498], ["Se", "4a", 0.1385, 0.3758, 0.2491]], "relaxed_in": "r²SCAN", "starting_structure": "a calculated one from the Open Quantum Materials Database"}, "values": {"host_band_gap_eV": 2.16, "stable_charges": [2, 0, -2], "further_charges_may_be_stable": true, "transition_levels": [{"charges": "+2/0", "above_valence_band_eV": 1.3, "below_conduction_band_eV": 0.86}, {"charges": "0/-2", "above_valence_band_eV": 2.12, "below_conduction_band_eV": 0.04}], "formation_energy_with_fermi_level_at_valence_band_top_eV": {"+2": -0.04, "0": 2.57, "-1": 4.99, "-2": 6.82, "-3": 9.83}, "formation_energy_with_fermi_level_in_mid_gap_eV": 2.12, "growth_for_these_energies": {"favours_the_defect": "most", "chemical_potentials_from_elements_at_0_K_eV": {"Al": -1.06, "Cu": 0.0}, "in_equilibrium_with": ["the phases into which the crystal would decompose, in its place", "elemental Cu", "solid CuAlSe₂ from the Materials Project", "solid CuAlTe₂ from the Materials Project", "solid Al₂TeSe₂ (structure by analogy)"]}, "opposite_growth": {"chemical_potentials_from_elements_at_0_K_eV": {"Al": -1.39, "Cu": -0.05}, "in_equilibrium_with": ["the phases into which the crystal would decompose, in its place", "solid CuAlTe₂ from the Materials Project", "solid CuTe from our own calculations"], "adds_to_formation_energy_eV": 0.27}}, "ground_state": {"method": "r²SCAN", "program": "our DFT code", "energy_above_hull_meV_per_atom": 16, "magnetic_order": "none"}, "notes_on_the_results": {"notes": ["Aligned by the mean electrostatic potential, HSE06's valence-band top lies 0.59 eV below r²SCAN's, and its conduction-band bottom 0.06 eV above r²SCAN's, whose gap is 1.52 eV with the supercell's settings. These values leave out spin–orbit coupling, which narrows the ground state's gap by 0.05 eV. Unless it is said below, a deep level stays put while those edges move, so its depth changes by that edge's shift.", "The level (+2/0) takes more than one electron at once, but there the charge +1 lies 0.05 eV higher with its electron self-trapped (and its self-interaction taken out), so near that a negative U isn't shown. The level (0/−2) takes more than one electron at once (negative U), and there the charge −1 lies 0.30 eV higher.", "At a charge of +2, it has 2 Se at 2.44 Å and 2 Te at 2.61 Å, where Cu had 2 Se at 2.44 Å and 2 Te at 2.57 Å. At a charge of 0, it has 2 Se at 2.57 to 2.63 Å, 2 Al at 2.61 to 3.12 Å and 1 Te at 2.68 Å, where Cu had 2 Se at 2.44 Å and 2 Te at 2.57 Å (of which 1 Te is now 3.78 Å away), and lies 1.4 Å off the site. At a charge of −2, it has 2 Al at 2.58 Å, 2 Se at 2.61 to 2.73 Å and 1 Te at 2.93 Å, where Cu had 2 Se at 2.44 Å and 2 Te at 2.57 Å (of which 1 Te is now 3.42 Å away), and lies 1.0 Å off the site, and one Al atom has moved 1.6 Å towards the defect's site.", "These energies put the crystal 16 meV per atom above its competing phases of other formulas, which is within the functional's error, so it is taken as level with them, which narrows the chemical potentials' range or fixes them.", "The following capture's numbers are only for information, and aren't settled, since one of its two states is never stable. At a charge of +1 the defect can capture a hole from the valence-band top, which frees 1.35 eV. The atoms then move, by 5.4 amu^½ Å in mass-weighted distance, and give 0.61 eV to phonons, so the emission peaks at 0.75 eV. Of that relaxation, 0.05 eV is the correction for the cell's size, mostly for the ions' polarisation beyond it. The motion and its forces are only those within the cell. By the forces that set off that motion, the phonons' mean energy is 22 meV, and so the Huang–Rhys factor is 28. That makes the band 0.27 eV wide at half its height in the cold, and 0.43 eV at 300 K. The two states' parabolas cross 0.23 eV up, which is the classical barrier to capture without light. Any error in HSE06's gap passes into these energies. This capture is at the level (+2/+1), 1.35 eV above the valence-band top and 0.81 eV below the conduction-band bottom. That isn't among the levels above, since the state at a charge of +1 misses being stable by 0.05 eV where it comes nearest. In that state the electron traps itself. 27% of its orbital is on one Al, with 29% in all on two Se and 11% on one Te nearby. The Al's 2 bonds to Se, of 2.44 Å, lengthen by 0.12 Å, and its 2 bonds to Te, of 2.61 Å, lengthen by between 0.11 and 0.18 Å. The Al moves 0.32 Å relative to those neighbours.", "At a charge of −4 at least one starting structure didn't settle, or rearranged the whole cell, and is left out. That near the conduction-band bottom, and at so high a charge, (0/−2) may not lie in the gap at all, given the error of the correction for the cell's size.", "With the Fermi level at the valence-band top, the formation energy is 1.32 eV at a charge of +1 and 12.64 eV at −4. By these runs those charges are never stable, and in a larger cell the defect may not keep −4.", "With the Fermi level less than 0.02 eV above the valence-band top its energy is below zero, so it would form until it had pushed the Fermi level back.", "At a charge of −3, where it isn't stable, the last carriers may be the band's own, which only so small a cell holds near the defect. The level (0/−2) lies inside r²SCAN's own conduction band, and would leave the gap if it moved with that edge to HSE06's. This Al has its usual valence at a charge of +2, so at −2 the last electrons may be trapped on the host's atoms beside it. Only the nearest neighbours are listed, so longer bonds may be left out."], "on_the_method": {"known_error": "This sort of defect wasn't checked systematically, but donors' levels deeper than 0.1 eV were 0.4 eV from measured ones on average, and anion vacancies' 0.6 eV; formation energies were 0.5 eV off for Schottky and Frenkel pairs, nearly all in halides, and a like calculation of neutral oxygen vacancies was 0.8 eV off."}}, "run_times": {"this_property": ["Our DFT code, r²SCAN single point (8 atoms, 60 k-points): 10 s on 4 vCPUs (Intel Xeon).", "Our DFT code, HSE06 single point with band energies (8 atoms, 60 k-points, bands at 3 k-points): 89 s on 16 vCPUs (Intel Xeon).", "Our DFT code, r²SCAN single point with band energies (8 atoms, 100 k-points, bands at 4 k-points): 20 s on 4 vCPUs (Intel Xeon).", "Our DFT code, r²SCAN DFPT Γ-point phonons, permittivity and Born charges with their ground state (8 atoms, 75 k-points, 320-point k-mesh for the density and further k-points of its own for the field's response): 83 s on 16 vCPUs (AMD EPYC).", "pydefect, finite-size charge corrections, 36 runs: 2 to 6 s each on 4 vCPUs, summing to 93 s.", "Its runs, timed or not, include those on the perfect crystal, and any on an element, but not those behind its hull of competing phases."]}}